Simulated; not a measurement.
{"reaction": "[Pt(OH)₆]²⁻ + 2 H⁺ + 2 e⁻ ⇌ [Pt(OH)₄]²⁻ + 2 H₂O", "what": "Reduction of Pt(IV) with only water's ligands, at a net charge of −2, to Pt(II), with a proton for each electron", "about": "An equilibrium in water at 25 °C and infinite dilution, of the sort that decides what wet etches, cleans and polishes dissolve and keep in solution. A complex here has one central atom, and is given in its lowest form found, with whatever number of bound waters that has. Ions and ligands are crossed to fill series, so many of these species would really precipitate, polymerise or react further, or form too slowly to be seen, and none of that is considered.", "series": ["Reduction of M(IV) with only water's ligands, at a net charge of −2, to M(II), with a proton for each electron", "Reduction of Pt(IV) with only water's ligands, at a net charge of q, to Pt(II), with a proton for each electron"], "method": {"solvent": "There are two models of the water, both inside a continuum. The fuller one gives each solute 12 explicit outer waters, beyond any that are bound to its centre. The other has no outer waters. The continuum has no hydrogen bonds, and hydrates small or highly charged ions too weakly, so without outer waters a reaction that neutralises charge is often too favourable by many powers of ten.", "structures": "The learned potential OrbMol-v2, with a cheap continuum and corrections from DFT, searched the number of bound waters, the donors, the protons' places, the shape and the conformation. The lowest forms were then relaxed in B3LYP-D4 by PySCF, in C-PCM water with SMD's radii, with def2-SVP on H to F, def2-TZVP on heavier atoms (less the main groups' f functions), and diffuse functions on N, chalcogens and halogens. They were ranked by their free energy in ωB97M-V, the main method, less 8 kJ/mol for each bound water, which is our estimate of its gain from outer waters. The lowest was given outer waters, as were any close second and any likely form with one or two more bound waters, which may last only among outer ones. The lowest of those was then taken, by that method and the potential's vibrations, or by DFT's own where those were in doubt. It's used in every method. The model with no outer waters uses the form from which that cluster was begun, which needn't be its own lowest. Except under its clusters, a species is described below as it is with no outer waters.", "outer_waters": "The learned potential searched about 250 arrangements of the outer waters on that form, and B3LYP-D4 relaxed the whole of the likeliest cluster in which the solute keeps its protons and ligands. Its vibrations are from one-sided differences of DFT's forces, less the potential's estimate of their anharmonic error. A solute X has the chemical potential of X(H₂O)₁₂, less that of (H₂O)₁₂ at a twelfth of the liquid's concentration. One minimum so stands for the liquid's many arrangements. Bound waters may come off as it relaxes, which leaves more than 12 outer ones, and those further ones are subtracted at water's own chemical potential. The solute's conformation isn't searched again among the waters, so it may keep an inner hydrogen bond that they would really open. A free ligand, or an ion with only water's ligands, usually has the mean of two or three independent searches. Any CCSD(T) value with outer waters is ωB97M-V's, plus what CCSD(T) changes in the reaction without them, in which each proton is for this counted as H₃O⁺ less H₂O. There is none if a species has another form among the waters.", "free_energies": "All methods share the terms for nuclear motion: a rigid rotor with B3LYP-D4's unscaled harmonic vibrations, from differences of its forces, with Grimme's free-rotor entropy for modes under about 100 cm⁻¹. Small imaginary wavenumbers, which waters' nearly free turns often give, count as real. The terms include the spin's multiplicity and the symmetry number, which for a complex and its clusters is that of its donors on the nearest ideal polyhedron, halved if it's chiral and its ligand isn't. A linear complex has the whole molecule's, if that is larger. Other forms, conformers and orbital degeneracy aren't counted. Solutes are at 1 mol/L, and water is the pure liquid.", "stand_ins": "So it searched again, with a closed-shell element standing in for the centre, for the forms and outer waters of [Pt(OH)₆]²⁻, and for the forms and outer waters of [Pt(OH)₄]²⁻. DFT relaxed both results with the real element, and the second was taken if it was clearly lower or a new form.", "energies": "Final energies are single points by PySCF, in the def2-TZVPD basis with density fitting, in SMD's continuum of water at 25 °C, with SMD18's radii for Br and I and at least 2 Å for each metal. Elements past Kr have def2's scalar-relativistic core potentials, and there is no other relativity, no spin–orbit coupling and no counterpoise correction. The second continuum is C-PCM, with 1.2 times the van der Waals radii (1.32 Å for H, and at least 2.4 Å for metals) and no surface tensions. The values in a vacuum are on the same structures. There most ions with two or more negative charges don't bind their last electrons, which only the basis holds in. CCSD(T) is a composite estimate of its basis limit in a vacuum, with ωB97M-V's solvation energy added: Hartree–Fock in quadruple zeta, MP2's correlation extrapolated from triple and quadruple zeta (both by PySCF), and Psi4's DLPNO-CCSD(T) less its local MP2 in triple zeta, with its normal cut-offs, but for a tight one on pairs and looser ones on triples. The bases are jun-cc-pV(n+d)Z for H, B to F and Al to Cl, cc-pwCVnZ for the d block, and aug-cc-pwCVnZ less its highest diffuse shell for the heavier p block, with core potentials from Cu on. The d block's outer cores and the heavier p block's d shells are correlated, and other cores are frozen. On 14 small reactions of ours, the local approximation was 0.014 eV (0.6% of their mean size) from canonical CCSD(T) on average, and at most 0.04 eV (3%), and bound every complex a little too weakly.", "water": "With outer waters, a water molecule's chemical potential is the step from (H₂O)₁₂ to (H₂O)₁₃, by the means of about 16 searches of each. Without them, it's that of one molecule in the continuum, at 55.34 mol/L.", "electrons": "The electron is at the standard hydrogen electrode, with H₂ gas at 1 bar calculated in the same method.", "properties": "Charges, spins and Wiberg's bond orders are of ωB97M-V's orbitals in SMD, in intrinsic atomic orbitals that are built on the free atoms' Hartree–Fock orbitals. The frontier levels are that calculation's too, where the lowest empty one is often a diffuse state, and the dipole is about the centre of mass.", "tests": "Of 464 species that were searched again with twice the starts, 13 came out over 14 kJ/mol lower with outer waters, which is 2.5 powers of ten in a constant, and 13 as much higher. The largest fall was 25 kJ/mol. Of 925 searches of outer waters on ions that had several, 1 ended over 25 kJ/mol above their middle one, or the lower of two. Such a stray is left out, but wouldn't be noticed in a complex with a ligand, which nearly always has only one. In 189 reactions with no outer waters, ωB97M-V/def2-QZVPPD was 2.9 kJ/mol from the main method on average (4.2% of their free energies' mean size). In 189 reactions with no outer waters, ωB97M-V by Psi4 was 0.9 kJ/mol from the main method on average (1.3% of their free energies' mean size).", "runs": "The runs below include those on rival forms, whose warnings needn't apply to the forms that are used."}, "results": [{"model": "with 12 outer waters", "equation": "[Pt(OH)₆]²⁻ + 2 H⁺ + 2 e⁻ ⇌ [Pt(OH)₄]²⁻ + 2 H₂O", "known_error": "Against 76 potentials that were measured, or follow from measured constants, ωB97M-V's values with 12 outer waters were 0.20 V off on average (34% of their mean size), with a mean error of +0.12. The other methods' average misses were: PBE0-D3(BJ) 0.19, r²SCAN-D4 0.31, CCSD(T) 0.08 (on 12). Between like-charged cases that differ only in the ion or the ligand, the 104 changes were off by 35% of their measured mean size, and 96% of the 83 of 0.2 V or more had the right sign. Within one oxidation state, the 46 changes were off by 14% of their measured mean size, and 100% of the 35 of 0.2 V or more had the right sign. The check of ωB97M-V, whose marks were 0.3 V, 50% and 85%, was passed. For the 2 with this case's charges, the mean error was −0.12. For the 47 with only water's ligands, the mean error was +0.14, with a standard deviation of 0.27. Too few have this ion to give an error for those.", "scatter": "Independent searches of one solute's outer waters scatter by about 6 kJ/mol, which here is a standard deviation of about 0.02 in the value.", "standard potential against the hydrogen electrode, in V": {"ωB97M-V": 0.75, "PBE0-D3(BJ)": 0.77, "r²SCAN-D4": 0.49, "CCSD(T)": 0.73}, "agreement": "The 4 methods agree in sign, and span 0.28, or 37% of ωB97M-V's value. They share the structures and the model of the water, whose errors aren't in that spread."}, {"model": "with no outer waters", "equation": "[Pt(OH)₆]²⁻ + 2 H⁺ + 2 e⁻ ⇌ [Pt(OH)₄]²⁻ + 2 H₂O", "known_error": "Against 76 potentials that were measured, or follow from measured constants, ωB97M-V's values with no outer waters were 0.47 V off on average (83% of their mean size), with a mean error of +0.43. The other methods' average misses were: PBE0-D3(BJ) 0.36, r²SCAN-D4 0.27, LC-ωPBE-D3(BJ) 0.44, CCSD(T) 0.29 (on 12). Between like-charged cases that differ only in the ion or the ligand, the 104 changes were off by 29% of their measured mean size, and 99% of the 83 of 0.2 V or more had the right sign. Within one oxidation state, the 46 changes were off by 18% of their measured mean size, and 100% of the 35 of 0.2 V or more had the right sign. The check of ωB97M-V, whose marks were 0.3 V, 50% and 85%, was missed. For the 2 with this case's charges, the mean error was −0.19. For the 47 with only water's ligands, the mean error was +0.43, with a standard deviation of 0.37. Too few have this ion to give an error for those.", "standard potential against the hydrogen electrode, in V": {"ωB97M-V": 0.84, "PBE0-D3(BJ)": 0.8, "r²SCAN-D4": 0.55, "LC-ωPBE-D3(BJ)": 0.82, "CCSD(T)": 0.82}, "agreement": "The 5 methods agree in sign, and span 0.29, or 35% of ωB97M-V's value. They share the structures and the model of the water, whose errors aren't in that spread.", "in_another_continuum": {"ωB97M-V in C-PCM": 0.8}}], "change_per_unit_of_pH_V": -0.059, "free_energy's_parts_kJ_per_mol, with H₂ as the reductant": {"ωB97M-V energy in a vacuum": -67.4, "ωB97M-V SMD solvation": -78.5, "B3LYP-D4 nuclear motion, with spin and symmetry": -15.9, "total with no outer waters": -161.8, "ωB97M-V change to the model with outer waters": 16.2, "total with 12 outer waters": -145.6}, "species": [{"species": "[Pt(OH)₆]²⁻", "spin": "singlet", "spins_tried": ["singlet"], "coordination_number": 6, "shape": "octahedral", "bonds_to_the_centre": [{"donor": "OH", "B3LYP-D4_lengths_Å": [2.025, 2.025, 2.026, 2.026, 2.026, 2.026], "ωB97M-V_bond_orders": [0.45, 0.45, 0.45, 0.45, 0.45, 0.45]}], "ωB97M-V_charges_e": {"Pt": 1.72, "OH, on average": -0.62}, "most_positive_proton": {"on": "O", "ωB97M-V_charge_e": 0.368, "B3LYP-D4_bond_length_Å": 0.97}, "ωB97M-V_levels_eV": {"highest filled": -9.1, "lowest empty": 0.938}, "ωB97M-V_dipole_D": 0.03, "ωB97M-V_SMD_solvation_energy_kJ_per_mol": -931.5, "CCSD_T1_diagnostic": 0.0196, "B3LYP-D4_zero_point_energy_kJ_per_mol": 207.1, "B3LYP-D4_symmetric_stretch_of_the_bonds_to_the_centre_cm⁻¹": 545, "symmetry_number": 24, "searched": {"relaxations by the learned potential": 528, "constitutions ranked by DFT": 8, "forms that DFT began to relax": 10}, "B3LYP-D4_harmonic_wavenumbers_cm⁻¹": "177 184 185 192 209 214 220 223 226 234 238 260 261 276 287 499 503 504 538 539 545 907 911 919 920 922 927 3766 3767 3768 3768 3770 3770", "B3LYP-D4_atoms_Å": "Pt 0.000 0.000 0.000; O -1.158 0.145 -1.655; O -1.571 -0.770 1.022; O 1.513 0.838 -1.055; O -0.558 1.839 0.640; O 1.227 -0.180 1.601; O 0.547 -1.870 -0.554; H 0.029 2.452 0.171; H 2.281 0.792 -0.465; H -1.460 -1.732 0.959; H 1.066 0.617 2.129; H -2.043 -0.126 -1.364; H 0.133 -2.004 -1.420", "its_clusters_with_outer_waters": [{"hydrogen_bonds_given_to_the_outer_waters": 6, "hydrogen_bonds_taken_from_them": 10, "ωB97M-V_charge_on_them_e": -0.76, "B3LYP-D4_bonds_to_the_centre_Å": {"OH": [2.017, 2.02, 2.025, 2.029, 2.035, 2.037]}, "ωB97M-V_chemical_potential_less_that_with_no_outer_waters_kJ_per_mol": -42.4}, {"hydrogen_bonds_given_to_the_outer_waters": 6, "hydrogen_bonds_taken_from_them": 12, "ωB97M-V_charge_on_them_e": -0.88, "B3LYP-D4_bonds_to_the_centre_Å": {"OH": [2.027, 2.027, 2.027, 2.027, 2.028, 2.028]}, "ωB97M-V_chemical_potential_less_that_with_no_outer_waters_kJ_per_mol": -49.4}, {"hydrogen_bonds_given_to_the_outer_waters": 6, "hydrogen_bonds_taken_from_them": 12, "ωB97M-V_charge_on_them_e": -0.91, "B3LYP-D4_bonds_to_the_centre_Å": {"OH": [2.025, 2.027, 2.027, 2.027, 2.028, 2.029]}, "ωB97M-V_chemical_potential_less_that_with_no_outer_waters_kJ_per_mol": -53.1}], "the_first_cluster's_B3LYP-D4_atoms_Å": "Pt 0.000 0.000 0.000; O -1.284 -0.053 -1.559; O -1.368 -0.950 1.152; O 1.281 1.017 -1.201; O -0.850 1.711 0.646; O 1.349 0.037 1.527; O 0.865 -1.750 -0.573; H -0.526 2.431 0.075; H 2.152 1.005 -0.765; H -1.409 -1.888 0.878; H 1.083 0.770 2.110; H -2.158 0.153 -1.182; H 0.270 -2.164 -1.223; O -1.392 -2.610 -2.295; H -0.805 -2.623 -3.085; H -1.446 -1.640 -2.057; O 3.777 0.367 0.394; H 2.933 0.245 0.905; H 3.800 -0.414 -0.199; O -1.139 -0.719 3.807; H -0.278 -1.160 3.943; H -1.268 -0.814 2.821; O 1.022 -3.743 1.202; H 1.154 -3.278 2.056; H 1.027 -2.992 0.546; O 2.027 -0.336 -3.427; H 1.655 0.188 -2.664; H 2.677 -0.910 -2.974; O 0.380 3.507 -1.402; H 1.033 4.097 -0.997; H 0.800 2.600 -1.374; O 0.363 -2.271 -4.437; H 0.961 -3.011 -4.624; H 0.950 -1.559 -4.072; O 3.371 -1.786 -1.388; H 2.417 -1.818 -1.072; H 3.719 -2.683 -1.275; O -0.281 1.940 3.264; H -0.533 1.947 2.301; H -0.599 1.064 3.576; O 1.397 -1.929 3.313; H 1.426 -1.198 2.624; H 2.249 -1.889 3.772; O -3.722 0.001 0.282; H -4.250 -0.773 0.039; H -2.882 -0.377 0.667; O -1.655 -3.748 0.287; H -0.754 -3.890 0.652; H -1.509 -3.475 -0.644"}, {"species": "[Pt(OH)₄]²⁻", "spin": "singlet", "spins_tried": ["singlet"], "coordination_number": 4, "shape": "square planar", "bonds_to_the_centre": [{"donor": "OH", "B3LYP-D4_lengths_Å": [2.049, 2.049, 2.05, 2.05], "ωB97M-V_bond_orders": [0.42, 0.42, 0.42, 0.42]}], "ωB97M-V_charges_e": {"Pt": 0.78, "OH, on average": -0.69}, "most_positive_proton": {"on": "O", "ωB97M-V_charge_e": 0.364, "B3LYP-D4_bond_length_Å": 0.968}, "ωB97M-V_levels_eV": {"highest filled": -7.567, "lowest empty": 1.099}, "ωB97M-V_dipole_D": 0.08, "ωB97M-V_SMD_solvation_energy_kJ_per_mol": -948.4, "CCSD_T1_diagnostic": 0.0193, "B3LYP-D4_zero_point_energy_kJ_per_mol": 131.6, "B3LYP-D4_symmetric_stretch_of_the_bonds_to_the_centre_cm⁻¹": 516, "symmetry_number": 8, "searched": {"relaxations by the learned potential": 528, "constitutions ranked by DFT": 7, "forms that DFT began to relax": 11}, "B3LYP-D4_harmonic_wavenumbers_cm⁻¹": "97 146 153 158 167 181 206 208 209 464 465 502 516 813 830 864 865 3787 3788 3788 3789", "B3LYP-D4_atoms_Å": "Pt 0.000 0.000 0.000; O -0.683 -0.450 1.879; O -0.785 1.886 0.162; O 0.783 -1.887 -0.164; O 0.682 0.449 -1.880; H -0.457 -1.376 2.049; H -1.202 1.949 1.034; H 1.193 -1.950 -1.039; H 0.424 1.363 -2.065", "its_clusters_with_outer_waters": [{"hydrogen_bonds_given_to_the_outer_waters": 4, "hydrogen_bonds_taken_from_them": 8, "ωB97M-V_charge_on_them_e": -0.73, "B3LYP-D4_bonds_to_the_centre_Å": {"OH": [2.045, 2.049, 2.049, 2.05]}, "ωB97M-V_chemical_potential_less_that_with_no_outer_waters_kJ_per_mol": -44.7}, {"hydrogen_bonds_given_to_the_outer_waters": 4, "hydrogen_bonds_taken_from_them": 8, "ωB97M-V_charge_on_them_e": -0.75, "B3LYP-D4_bonds_to_the_centre_Å": {"OH": [2.046, 2.049, 2.05, 2.051]}, "ωB97M-V_chemical_potential_less_that_with_no_outer_waters_kJ_per_mol": -58.2}, {"hydrogen_bonds_given_to_the_outer_waters": 3, "hydrogen_bonds_taken_from_them": 8, "ωB97M-V_charge_on_them_e": -0.82, "B3LYP-D4_bonds_to_the_centre_Å": {"OH": [2.043, 2.046, 2.047, 2.048]}, "ωB97M-V_chemical_potential_less_that_with_no_outer_waters_kJ_per_mol": -47.5}], "the_first_cluster's_B3LYP-D4_atoms_Å": "Pt 0.000 0.000 0.000; O -0.538 -0.213 1.961; O -0.259 2.025 0.176; O 0.209 -2.029 -0.197; O 0.509 0.215 -1.974; H -0.292 -1.106 2.259; H -0.046 2.268 1.095; H 0.952 -2.177 -0.810; H 0.785 1.136 -2.122; O 4.817 -0.907 -2.536; H 4.808 -0.160 -3.152; H 3.871 -1.203 -2.487; O 1.414 -3.276 -4.511; H 0.997 -4.094 -4.199; H 0.677 -2.758 -4.927; O -1.596 -0.725 -3.301; H -1.808 -1.494 -2.724; H -0.815 -0.300 -2.837; O -1.953 -2.825 -1.484; H -1.765 -3.700 -1.852; H -1.118 -2.565 -0.980; O 0.252 2.047 3.146; H 0.025 1.143 2.790; H -0.603 2.371 3.498; O -0.543 -1.700 -5.568; H -1.243 -2.169 -6.046; H -0.981 -1.339 -4.745; O -3.037 0.711 2.176; H -3.096 1.259 1.361; H -2.134 0.286 2.109; O 1.093 3.146 -1.780; H 2.018 3.237 -1.509; H 0.617 2.792 -0.968; O -2.418 2.705 3.925; H -2.641 2.422 4.825; H -2.714 1.958 3.339; O 2.239 -1.750 -2.326; H 1.937 -2.280 -3.098; H 1.624 -0.959 -2.275; O 0.382 -3.061 2.214; H 1.306 -3.020 2.503; H 0.391 -2.726 1.265; O -2.865 2.335 -0.112; H -3.080 3.255 0.098; H -1.863 2.270 -0.023"}], "run_times": ["a search by a learned potential (OrbMol-v2, with a cheap continuum), with single points by B3LYP-D4 in C-PCM water in PySCF, 3 runs (3 to 13 atoms): 18 to 108 s each on 8 vCPUs (AMD EPYC).", "relaxation of the likeliest forms by B3LYP-D4 in C-PCM water, in PySCF, 2 runs (13 atoms): 161 to 284 s each on 8 vCPUs (AMD EPYC).", "a search by a learned potential (OrbMol-v2, with a cheap continuum), with single points and forces by B3LYP-D4 in C-PCM water in PySCF, 2 runs (12 to 13 atoms): 80 to 90 s each on 8 vCPUs (AMD EPYC, Intel Xeon).", "a search by a learned potential (OrbMol-v2, with a cheap continuum and a closed-shell stand-in for the centre), with single points by B3LYP-D4 in C-PCM water in PySCF, 2 runs (9 to 13 atoms): 43 to 94 s each on 8 vCPUs (AMD EPYC, Intel Xeon).", "a search by a learned potential (OrbMol-v2, with a cheap continuum and a closed-shell stand-in for the centre), with single points and forces by B3LYP-D4 in C-PCM water in PySCF, 2 runs (9 to 13 atoms): 80 to 94 s each on 8 vCPUs (AMD EPYC, Intel Xeon).", "relaxation of the likeliest forms by B3LYP-D4 in C-PCM water, in PySCF, 4 runs (3 to 9 atoms): 17 to 264 s each on 4 vCPUs (AMD EPYC).", "vibrations by B3LYP-D4 in C-PCM water, in PySCF, 3 runs (2 to 9 atoms): 5 to 145 s each on 4 vCPUs (AMD EPYC, Intel Xeon).", "def2-TZVPD single points in PySCF, in four functionals in SMD water, and in ωB97M-V also in C-PCM and a vacuum, 7 runs (2 to 13 atoms): 5 to 334 s each on 4 vCPUs (AMD EPYC, Intel Xeon).", "vibrations by B3LYP-D4 in C-PCM water, in PySCF (13 atoms): 155 s on 16 vCPUs (Intel Xeon).", "a search of outer waters by a learned potential (OrbMol-v2, with a cheap continuum), 6 runs (45 to 49 atoms): 496 to 880 s each on 32 vCPUs (AMD EPYC, Intel Xeon).", "relaxation with outer waters by B3LYP-D4 in C-PCM water, in PySCF, 12 runs (45 to 49 atoms): 370 to 1,081 s each on 16 vCPUs (AMD EPYC, Intel Xeon).", "a search of outer waters by a learned potential (OrbMol-v2, with a cheap continuum), with a closed-shell stand-in for the centre, 6 runs (45 to 49 atoms): 497 to 1,443 s each on 32 vCPUs (AMD EPYC, Intel Xeon).", "vibrations with outer waters by B3LYP-D4 in C-PCM water, in PySCF, 9 runs (45 to 49 atoms): 1,313 to 2,205 s each on 32 vCPUs (AMD EPYC, Intel Xeon).", "def2-TZVPD single points in PySCF, in three functionals in SMD water, 6 runs (45 to 49 atoms): 701 to 1,295 s each on 16 vCPUs (AMD EPYC, Intel Xeon).", "relaxation by B3LYP-D4 in C-PCM water, in PySCF (2 atoms): 17 s on 4 vCPUs (AMD EPYC)."]}